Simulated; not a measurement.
{"material": "Ni2ZrSn", "space_group": "Fm-3m (225)", "method": "Plane-wave PAW DFT in our DFT code, on a perfect, fully ordered crystal, which may really be disordered, or stable only at another pressure or temperature. The main method, r²SCAN, relaxed it at 0 K within its space group, and searched its primitive cell for a lower electronic or magnetic state. Its Fermi surface is in r²SCAN, PBEsol, LAK (the meta-GGA of Lebeda, Aschebrock and Kümmel), HSE06 and r²SCAN with spin–orbit coupling, all from that structure and any moments, with no further search. Spin–orbit coupling is left out unless it's named. The interpolated bands were cut into sheets at a row of energies, for a thermal mean at 295 K, and Chambers's formula was summed over the electrons' semiclassical orbits on them, without magnetic breakdown. Except in any section on phonons, the scattering isn't calculated. Every state is assumed to have either the same mean free path λ or the same relaxation time, whose size then cancels from the weak-field Hall coefficient.", "definitions": "The Hall tensor R is that of E = (R B) × J, and is negative for electrons. Its mean is a third of its trace. The Hall density is 1/|eR|, from that mean, and counts the carriers only for a single round pocket. ρλ is the resistivity times an equal path, and its mean is that of the mean conductivity. The Hall mobility is the size of the mean R over the mean resistivity, so in an anisotropic metal it mixes directions. It's left out where the anisotropy is extreme, or puts it above the mobility for every choice of axes. The ballistic conductance is per area of the named plane. x lies along a, y in the plane of a and b, and z at right angles to both.", "tests": "Our tests, as shares of a Hall tensor's largest component (or of 0.5e-10 m³/C, if that is more), for assumed scattering: in the main method, finer meshes and sheets moved about 4,000 metals' tensors at 0 K by a median 0.3%, about one in 100 by over 10%, and the worst by 56%. Our own sum over the triangles stands in for the orbits where the usual sheets failed, where ρλ differs over tenfold between directions, or where the tensors at 0 and 295 K lie very far apart. In PBEsol, VASP with BoltzTraP2 repeated 131 cells of up to 8 atoms within a median 2.5% for equal paths and 5% for equal times, though a tenth were over about 20% off, and the worst 73%. The finer settings moved the mean transverse magnetoresistance at 100 T nm by a median 0.3% of itself and up to 20%, where it's over 0.001%. HSE06's k-mesh is twice as coarse as the others', and neither it nor the phonons' meshes were tested.", "lab_check": "Our Hall coefficients missed their lab check, which was fixed beforehand for equal paths. In 15 nonmagnetic compounds at room temperature, two of them silicides and none an aluminide, the main method's differed from the measured ones by a median 59%, with one sign wrong, and 5 of 14 elements' signs were wrong too. For equal times the compounds' differed by 57%, with no sign wrong. With the phonons' own scattering they differed by 39%, with no sign wrong, in the 14 that gave a value. Most of the measurements are of films or were read off figures, and three doubtful ones were left out. Other studies of three of our worst misses, which we looked for only afterwards, differ from those used by up to tenfold and lie nearer to ours, so these figures may overstate our errors up to twofold.", "series": ["Crystals in Fm-3m with 2 Ni, 1 Sn and 1 X in the primitive cell: Hall coefficients", "Crystals in Fm-3m with 2 Ni, 1 Zr and 1 X in the primitive cell: Hall coefficients"], "doubts": ["Some of these results are doubtful; see the notes after them."], "with_the_phonons'_scattering": {"method": "The linearised Boltzmann equation was solved at 295 K, at each functional's own 0 K lattice and without spin–orbit coupling, with harmonic phonons and their couplings from density-functional perturbation theory. It leaves out thermal expansion, anharmonicity, defects and all other scattering. The mean free path is ρλ over the resistivity, averaged over three axes.", "by_method": {"r²SCAN": {"Hall_coefficient_1e-10_m3_C": 3.26, "resistivity_uohm_cm": 56.3, "mean_free_path_nm": 2.43, "Hall_mobility_cm2_V_s": 5.8, "cell_lengths_A": [6.264, 6.264, 6.264]}, "PBEsol": {"Hall_coefficient_1e-10_m3_C": 3.4, "resistivity_uohm_cm": 56.5, "mean_free_path_nm": 2.38, "Hall_mobility_cm2_V_s": 6.0, "cell_lengths_A": [6.228, 6.228, 6.228]}, "RPBE": {"Hall_coefficient_1e-10_m3_C": 3.38, "resistivity_uohm_cm": 57.3, "mean_free_path_nm": 2.42, "Hall_mobility_cm2_V_s": 5.9, "cell_lengths_A": [6.366, 6.366, 6.366]}}, "the_resistivity's_lab_check": "This method missed its lab check. At room temperature the main method differed from the measured phonon-limited resistivities of 10 compounds by a factor of 1.6 on average (7 too low). Studies of one compound can differ by 70%. It differed from 16 less certain values, most of which include defects' resistance, by a factor of 1.9 on average (15 too low)."}, "Hall_coefficient_at_295_K_for_assumed_scattering_1e-10_m3_C": {"r²SCAN": {"equal_mean_free_paths": 3.27, "equal_relaxation_times": 1.83}, "PBEsol": {"equal_mean_free_paths": 3.19, "equal_relaxation_times": 1.77}, "LAK": {"equal_mean_free_paths": 3.44, "equal_relaxation_times": 2.07}, "HSE06": {"equal_mean_free_paths": 3.86, "equal_relaxation_times": 2.42}, "r²SCAN with spin–orbit coupling": {"equal_mean_free_paths": 3.29, "equal_relaxation_times": 1.84}}, "its_mean_for_equal_paths": {"sign": "All 5 methods with a value have it positive, though they share that assumption.", "range_across_methods_1e-10_m3_C": 0.67, "as_percent_of_their_mean_size": 20.0}, "from_that_mean": {"r²SCAN": {"sign": "as of holes", "Hall_density_1e22_per_cm3": 1.91, "Hall_density_per_atom": 0.293, "Hall_mobility_for_each_nm_of_path_cm2_V_s": 2.39}, "PBEsol": {"sign": "as of holes", "Hall_density_1e22_per_cm3": 1.96, "Hall_density_per_atom": 0.3, "Hall_mobility_for_each_nm_of_path_cm2_V_s": 2.36}, "LAK": {"sign": "as of holes", "Hall_density_1e22_per_cm3": 1.81, "Hall_density_per_atom": 0.279, "Hall_mobility_for_each_nm_of_path_cm2_V_s": 2.42}, "HSE06": {"sign": "as of holes", "Hall_density_1e22_per_cm3": 1.62, "Hall_density_per_atom": 0.248, "Hall_mobility_for_each_nm_of_path_cm2_V_s": 2.45}, "r²SCAN with spin–orbit coupling": {"sign": "as of holes", "Hall_density_1e22_per_cm3": 1.9, "Hall_density_per_atom": 0.291, "Hall_mobility_for_each_nm_of_path_cm2_V_s": 2.39}}, "by_band_in_r²SCAN_for_equal_paths": {"about": "The bands near the Fermi level, upwards in energy, but for those with next to no part. Two that a screw axis sticks together on a face of the zone count as one.", "bands": [{"percent_of_the_conductivity": 58.9, "part_of_the_mean_Hall_coefficient_1e-10_m3_C": 5.95}, {"percent_of_the_conductivity": 41.1, "part_of_the_mean_Hall_coefficient_1e-10_m3_C": -2.67}]}, "magnetoresistance": {"about": "The rise of the resistivity in a field, in % and to no finer than 0.001, for equal paths. It depends only on the field times the path. A mean is over fields and currents along x, y and z. These values have no lab check.", "transverse_mean": {"r²SCAN": {"100 T nm": 0.61, "1000 T nm": 38.0}, "PBEsol": {"100 T nm": 0.62, "1000 T nm": 38.0}, "LAK": {"100 T nm": 0.62, "1000 T nm": 39.0}, "HSE06": {"100 T nm": 0.7, "1000 T nm": 44.0}, "r²SCAN with spin–orbit coupling": {"100 T nm": 0.58, "1000 T nm": 38.0}}, "longitudinal_mean": {"r²SCAN": {"100 T nm": 0.15, "1000 T nm": 2.7}, "PBEsol": {"100 T nm": 0.15, "1000 T nm": 3.0}, "LAK": {"100 T nm": 0.15, "1000 T nm": 2.5}, "HSE06": {"100 T nm": 0.14, "1000 T nm": 2.1}, "r²SCAN with spin–orbit coupling": {"100 T nm": 0.12, "1000 T nm": 2.6}}}, "Fermi_surface": {"r²SCAN": {"rho_lambda_1e-16_ohm_m2": 13.7, "mean_speed_1e5_m_s": 4.46, "ballistic_conductance_1e15_S_m2": {"(001)": 0.528, "(110)": 0.541, "(111)": 0.565}}, "PBEsol": {"rho_lambda_1e-16_ohm_m2": 13.5, "mean_speed_1e5_m_s": 4.25, "ballistic_conductance_1e15_S_m2": {"(001)": 0.535, "(110)": 0.548, "(111)": 0.573}}, "LAK": {"rho_lambda_1e-16_ohm_m2": 14.2, "mean_speed_1e5_m_s": 4.32, "ballistic_conductance_1e15_S_m2": {"(001)": 0.508, "(110)": 0.523, "(111)": 0.545}}, "HSE06": {"rho_lambda_1e-16_ohm_m2": 15.7, "mean_speed_1e5_m_s": 5.84, "ballistic_conductance_1e15_S_m2": {"(001)": 0.457, "(110)": 0.475, "(111)": 0.492}}, "r²SCAN with spin–orbit coupling": {"rho_lambda_1e-16_ohm_m2": 13.8, "mean_speed_1e5_m_s": 4.44, "ballistic_conductance_1e15_S_m2": {"(001)": 0.526, "(110)": 0.54, "(111)": 0.563}}}, "at_0_K": {"Hall_coefficient_1e-10_m3_C": {"r²SCAN": {"equal_mean_free_paths": 3.34, "equal_relaxation_times": 1.95}}, "largest_change_of_a_component_with_finer_meshes_and_sheets_in_r²SCAN": {"equal_mean_free_paths": {"1e-10_m3_C": 0.002, "percent_of_the_largest_component": 0.1}, "equal_relaxation_times": {"1e-10_m3_C": 0.005, "percent_of_the_largest_component": 0.3}}}, "copper_calculated_likewise": {"Hall_coefficient_at_295_K_1e-10_m3_C": {"with_the_phonons'_scattering": {"r²SCAN": -0.399, "PBEsol": -0.389, "RPBE": -0.477}, "equal_mean_free_paths": {"r²SCAN": -0.357, "PBEsol": -0.358, "LAK": -0.35, "HSE06": -0.375}, "equal_relaxation_times": {"r²SCAN": -0.452, "PBEsol": -0.453, "LAK": -0.444, "HSE06": -0.472}}, "transverse_magnetoresistance_at_100_T_nm_percent": {"r²SCAN": 0.027, "PBEsol": 0.027, "LAK": 0.027, "HSE06": 0.028}}, "structure_in_r²SCAN": {"conventional_cell": {"lengths_A": [6.2641, 6.2641, 6.2641], "angles_deg": [90.0, 90.0, 90.0]}, "primitive_vectors_A": [[0.0, 3.132, 3.132], [3.132, 0.0, 3.132], [3.132, 3.132, 0.0]], "fractional_sites": [["Ni", 0.25, 0.25, 0.25], ["Ni", 0.75, 0.75, 0.75], ["Zr", 0.0, 0.0, 0.0], ["Sn", 0.5, 0.5, 0.5]]}, "notes_on_the_results": {"doubts": ["In HSE06 the program warned of a possible lower state, with a gap or unpaired spins, though true metals can get that warning too. None was searched for."]}, "run_times": ["r²SCAN relaxation of the crystal, with a search for lower electronic states, in our DFT code (4 atoms): 30 s on 32 vCPUs (Intel Xeon).", "r²SCAN Fermi sheets at 295 K, with their orbits in a magnetic field, in our DFT code (4 atoms): 134 s on 16 vCPUs (AMD EPYC).", "r²SCAN Fermi sheets at 0 K, with their orbits in a magnetic field, in our DFT code, 2 runs (4 atoms): 17 to 33 s each on 16 vCPUs (AMD EPYC 9755, Intel Xeon).", "PBEsol Fermi sheets at 295 K, with their orbits in a magnetic field, in our DFT code (4 atoms): 134 s on 16 vCPUs (Intel Xeon).", "LAK Fermi sheets at 295 K, with their orbits in a magnetic field, in our DFT code (4 atoms): 77 s on 16 vCPUs (AMD EPYC).", "HSE06 Fermi sheets at 295 K, with their orbits in a magnetic field, in our DFT code (4 atoms): 58 s on 16 vCPUs (AMD EPYC).", "r²SCAN with spin–orbit coupling Fermi sheets at 295 K, with their orbits in a magnetic field, in our DFT code (4 atoms): 32 s on 16 vCPUs (AMD EPYC 9R45).", "r²SCAN phonons and their Hall coefficient, in our DFT code (4 atoms): 515 s on 32 vCPUs (Intel Xeon).", "PBEsol relaxation of the crystal, with a search for lower electronic states, in our DFT code (4 atoms): 21 s on 32 vCPUs (Intel Xeon).", "PBEsol phonons and their Hall coefficient, in our DFT code (4 atoms): 289 s on 32 vCPUs (AMD EPYC).", "RPBE relaxation of the crystal, with a search for lower electronic states, in our DFT code (4 atoms): 52 s on 32 vCPUs (Intel Xeon).", "RPBE phonons and their Hall coefficient, in our DFT code (4 atoms): 929 s on 32 vCPUs (Intel Xeon)."]}